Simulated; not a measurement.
{"formula": "Sr2ZnGe2O7", "space_group": "P-42_1m", "property": "lattice thermal conductivity", "of": {"temperature_K": 300}, "method": {"name": "the phonons' Boltzmann equation with three-phonon, four-phonon and isotope scattering, and wave-like tunnelling between branches, on forces from r²SCAN", "program": "The DFT code, phono3py 4.13 and FourPhonon 1.3, with our own scripts for the force constants", "known_error": "In our test of r²SCAN near 300 K on 7 crystals with such strongly damped phonons, it was typically a factor of 1.4 from the measured value, and mostly too low."}, "notes": ["The conductivity is a mean over directions, for the perfect lattice as it is at 0 K, whether or not that survives to this temperature.", "The force constants were fitted to the forces in 58 randomly displaced supercells, with Born charges found by perturbation theory with r²SCAN.", "The strongest bonds set the cubic forces' share, which says little of a loosely held atom.", "The carriers' medians are weighted by the heat that each mode carries, and that of the free path needn't be the product of the other two. These medians follow whichever modes still carry the heat, so more scattering can raise them.", "Branches are counted from the lowest at each wavevector.", "The phonons' mesh has 225 wavevectors, and a listed mode's share of the heat is that of all its equivalent wavevectors together. The modes nearest Γ also stand for the longer waves that the mesh misses, so their shares, and those of the lowest frequencies, depend on the mesh. The four-phonon rates are sampled at random, so the lifetime and share of a mode that is scattered mostly that way can be far off.", "Tunnelling between branches is in the conductivity, and is left out of the shares of the heat and of the medians.", "The grains' walls are taken to scatter every phonon. The values by axis within one grain have the bulk crystal's tunnelling.", "An element's sites are numbered in the order in which the structure lists them.", "Wavevectors q are in the reciprocal axes of the conventional cell.", "The remaining notes are on the crystal's structure and ground state.", "The gap in r²SCAN is typically 20 to 30% too narrow, by our tests."], "caution": "Some of these results are doubtful; see the notes after them.", "values": {"conductivity_W_per_m_K": 1.2, "conductivity_by_axis_W_per_m_K": {"a": 1.3, "b": 1.3, "c": 0.97}, "isotopically_pure_conductivity_W_per_m_K": 1.2, "conductivity_in_100_nm_grains_W_per_m_K": 1.0, "conductivity_by_axis_within_one_100_nm_grain_W_per_m_K": {"a": 1.1, "b": 1.1, "c": 0.87}, "frequency_below_which_heat_is_carried_in_100_nm_grains_cm-1": {"50%": 61, "90%": 385}, "percent_of_heat_by_the_lowest_three_branches_in_100_nm_grains": 52, "lattice_thermal_diffusivity_mm2_per_s": 0.54, "isochoric_heat_capacity_MJ_per_m3_K": 2.17, "heat_carriers": {"median_free_path_nm": 14, "median_speed_km_per_s": 2.6, "median_lifetime_ps": 3.5, "percent_of_heat_capacity_that_carries_half_the_heat": 0.4}, "frequency_below_which_heat_is_carried_cm-1": {"50%": 48, "90%": 365}, "percent_of_heat_by_frequency_cm-1": {"0 to 100": 70, "100 to 200": 12, "200 to 300": 4, "300 to 400": 6, "400 to 500": 1, "500 to 600": 1, "600 to 700": 0, "700 to 800": 3, "over 800": 2}, "percent_of_heat_by_branch": {"1": 9, "2": 33, "3": 17, "4": 4, "5": 1, "6": 2, "7 to 72": 33}, "modes_that_carry_the_most_heat": [{"branch": 2, "at": "q = (1/5, 0, 0)", "equivalent_wavevectors": 4, "frequency_cm-1": 26, "speed_km_per_s": 3.1, "lifetime_ps": 25, "percent_of_heat": 14.2}, {"branch": 2, "at": "q = (1/5, 0, 1/9)", "equivalent_wavevectors": 8, "frequency_cm-1": 32, "speed_km_per_s": 2.9, "lifetime_ps": 10, "percent_of_heat": 7.8}, {"branch": 3, "at": "q = (1/5, 0, 0)", "equivalent_wavevectors": 4, "frequency_cm-1": 43, "speed_km_per_s": 4.6, "lifetime_ps": 5.3, "percent_of_heat": 6.6}, {"branch": 3, "at": "q = (0, 0, 1/9)", "equivalent_wavevectors": 2, "frequency_cm-1": 38, "speed_km_per_s": 5.4, "lifetime_ps": 8.9, "percent_of_heat": 5.9}, {"branch": 1, "at": "q = (1/5, 0, 1/9)", "equivalent_wavevectors": 8, "frequency_cm-1": 31, "speed_km_per_s": 2.7, "lifetime_ps": 5.4, "percent_of_heat": 3.8}, {"branch": 2, "at": "q = (1/5, 1/5, 1/9)", "equivalent_wavevectors": 8, "frequency_cm-1": 39, "speed_km_per_s": 2.7, "lifetime_ps": 5.6, "percent_of_heat": 3.5}, {"branch": 2, "at": "q = (1/5, 1/5, 2/9)", "equivalent_wavevectors": 8, "frequency_cm-1": 53, "speed_km_per_s": 2.5, "lifetime_ps": 8.0, "percent_of_heat": 3.5}, {"branch": 4, "at": "q = (1/5, 1/5, 0)", "equivalent_wavevectors": 4, "frequency_cm-1": 62, "speed_km_per_s": 4.2, "lifetime_ps": 3.5, "percent_of_heat": 2.9}], "heat_capacity_weighted_anharmonic_linewidth_percent_of_frequency": 7.1, "cubic_forces_at_classical_thermal_displacements_percent_of_harmonic": 16, "four_phonon_percent_of_heat_carrying_phonons_scattering": 30, "tunnelling_percent_of_conductivity": 39}, "structure": {"cell": {"a": 8.153, "c": 5.33}, "sites": [["Sr", "4e", 0.1651, 0.6651, 0.4932], ["Zn", "2a", 0, 0, 0], ["Ge", "4e", 0.3569, 0.8569, 0.0474], ["O", "2c", 0, 0.5, 0.8199], ["O", "4e", 0.3616, 0.8616, 0.7245], ["O", "8f", 0.082, 0.1787, 0.7931]], "relaxed_in": "r²SCAN", "starting_structure": "a measured one from the Crystallography Open Database"}, "ground_state": {"method": "r²SCAN", "program": "dft", "energy_above_hull_meV_per_atom": 0, "magnetic_order": "none"}, "notes_on_the_results": {"notes": ["The conductivity would be 32% higher without four-phonon scattering, and unchanged in the relaxation-time approximation.", "Our own correction for the longest sound waves, which phono3py's mesh samples poorly, gives 11% of the conductivity.", "Tunnelling isn't calculated again for the mean values without four-phonon scattering, with one isotope of each element and in grains, but is held at 0.46 W/(m K).", "By the fitted force constants, the lowest optical mode at Γ is 62 cm⁻¹, moving the atoms mostly perpendicular to c, with 87% of its kinetic energy on Sr; and the lowest mode of the waves that double the cell, at X, is 41 cm⁻¹, with 40% of its kinetic energy on Sr, 33% on O (21% on O3) and 18% on Ge.", "At 300 K its phonons are strongly damped. Heat then also shifts their frequencies, which is left out, and can change the value by a third or more.", "A separate calculation of its harmonic spectrum, by frozen waves, found no imaginary mode at its own wavevectors."]}, "run_times": {"this_property": ["Drawing of randomly displaced supercells: 3 s on 4 vCPUs (AMD EPYC).", "r²SCAN single point, 62 runs: from 10 s (72 atoms, 4 k-points) to 62 s (120 atoms, 2×2×2 k-mesh) on 16 vCPUs (AMD EPYC), summing to 18 min.", "r²SCAN DFPT permittivity and Born charges with their ground state (24 atoms, 24 k-points, further k-points of its own for the field's response): 14 s on 16 vCPUs (AMD EPYC).", "phono3py and FourPhonon, phonon Boltzmann transport with three-phonon scattering and randomly sampled four-phonon processes, after a fit of force constants to given forces (24 atoms, 225 three-phonon q-points): 3.6 min on 16 vCPUs (AMD EPYC).", "Together these used 5.9 vCPU-hours."]}}